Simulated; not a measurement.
{"formula": "ZnO", "space_group": "P6_3mc", "property": "sound speeds, the Debye temperature, and rough estimates of the thermal conductivity", "method": {"name": "Christoffel's equation for sound, starting from the crystal as relaxed in revTPSS", "program": "VASP 6.6.1", "run_in": "revTPSS", "by_quantity": ["Debye temperature, longitudinal speed of sound, transverse speed of sound: revTPSS, from the elastic constants"], "in_general": "The elastic constants, from strained cells in the ground state's own method, give the speeds and the Debye temperature. Cahill's model gives the conductivity of a glass, and Slack's formula a rough one for the crystal, with no scattering calculated and the anharmonicity guessed from Poisson's ratio. In our test on 51 measured crystals, with r²SCAN's elastic constants, Slack's was typically off by a factor of 2.6, either way. The ground state's own program gives the stresses. Our own scripts fit the elastic constants to them, and apply the published formulas."}, "structure": {"cell": {"a": 3.26, "c": 5.24}, "sites": [["Zn", "2b", "1/3", "2/3", 0], ["O", "2b", "1/3", "2/3", 0.3803]], "relaxed_in": "revTPSS", "starting_structure": "a measured one from the Crystallography Open Database"}, "values": {"longitudinal_sound_speed_of_a_polycrystal_in_km/s": 5.75, "shear_sound_speed_of_a_polycrystal_in_km/s": 2.46, "Debye_mean_of_the_sound_speeds_in_km/s": 2.77, "highest_sound_speed_in_any_direction_in_km/s": 5.88, "lowest_sound_speed_in_any_direction_in_km/s": 2.35, "acoustic_impedance_of_a_polycrystal_in_MRayl": 32.2, "Debye_temperature_from_the_elastic_constants_in_K": 360, "least_lattice_thermal_conductivity_at_300_K_by_Cahill's_model_in_W/(m_K)": 0.97, "lattice_thermal_conductivity_at_300_K_by_Slack's_formula_in_W/(m_K)": 2.7}, "notes_on_the_results": {"notes": ["Sound, from the elastic constants by VASP's revTPSS: in a polycrystal 5.75 km/s lengthwise and 2.46 in shear, from a bulk modulus of 140 GPa, a shear modulus of 33.8 GPa and a density of 5.60 g/cm³. Its acoustic impedance is 32.2 MRayl.", "The three waves' speeds in km/s are 5.80, 2.43 and 2.35 along a; 5.88, 2.35 and 2.35 along c. Over all directions they range from 2.35 to 5.88.", "Debye temperature: 360 K, from a mean speed of 2.77 km/s, which is over the single crystal's directions and weights the slowest waves most.", "Cahill's model gives 0.97 W/(m K) at 300 K for the conductivity that its lattice would have as a glass, which is roughly the least that it could have.", "Slack's formula gives 2.7 W/(m K) at 300 K, for 4 atoms in the primitive cell and a Grüneisen parameter of 2.49, which is only guessed from Poisson's ratio, 0.39. No scattering of phonons was calculated."]}, "run_times": {"this_calculation": ["The learned potential PET-OMat, finite-difference Hessian to precondition DFT's relaxation, 4 runs (4 atoms): 11 to 12 s each on 4 vCPUs (AMD EPYC), summing to 45 s.", "VASP, revTPSS relaxation in a fixed cell for the elastic constants, 2 runs (4 atoms, 1,352 k-points, 3 steps): 3.0 min each on 4 vCPUs.", "VASP, revTPSS relaxation in a fixed cell for the elastic constants, 2 runs (4 atoms, 1,352 k-points, 3 steps): 3.1 to 3.3 min each on 16 vCPUs.", "Together these used 2.2 vCPU-hours."]}}